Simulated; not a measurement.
{"material": "amorphous Si₉₃Al₇ oxynitride with 93% N", "nominal_atomic_percent": {"Al": 2.99, "N": 53.28, "O": 4.01, "Si": 39.72}, "how_its_cells_were_made": "The learned potential PET-MAD-S 1.6 cooled 6 melts of about 101 atoms (starting temperature 3800 to 4400 K) at 83 to 96 K/ps, with its pressure corrected to DFT's, to 45% of their starting temperature, and then to 300 K in a few ps. VASP, in r²SCAN+rVV10 without spin, then relaxed each glass's atoms and volume at 0 K. Springs kept the hot anions from pairing. So fast a quench leaves more disorder than a real glass has, and the composition may really crystallise or unmix.", "cell": "Number 3 of 6. One cell's values scatter about the glass's.", "atoms_in_the_cell": {"Al": 3, "N": 51, "O": 4, "Si": 38}, "structure": {"method": "A learned potential's quench, last relaxed in r²SCAN+rVV10 by our DFT code.", "cubic_cell_side_angstrom": 10.182, "positions_angstrom": {"Al": [[3.87, 2.9, 6.62], [6.55, 4.19, 2.52], [3.98, 8.02, 0.94]], "N": [[9.9, 3.16, 5.22], [8.28, 3.66, 0.32], [0.98, 2.23, 7.81], [0.93, 4.27, 3.1], [5.27, 1.75, 6.05], [3.94, 5.54, 9.21], [9.2, 5.75, 6.77], [6.82, 4.77, 8.45], [7.37, 2.0, 4.01], [9.18, 1.07, 1.91], [2.57, 2.77, 5.14], [9.88, 5.98, 1.35], [4.11, 6.42, 1.9], [9.32, 6.77, 3.85], [2.25, 10.16, 4.64], [3.52, 2.08, 8.3], [0.76, 8.0, 5.65], [8.32, 4.34, 3.06], [5.06, 10.05, 8.24], [9.86, 0.45, 6.08], [5.6, 9.07, 5.6], [8.55, 2.8, 7.52], [0.26, 4.73, 8.96], [3.37, 9.51, 2.03], [8.24, 9.48, 3.82], [8.49, 8.5, 1.44], [7.29, 4.33, 5.63], [1.26, 7.08, 8.39], [3.46, 8.19, 9.41], [4.72, 4.55, 6.73], [0.62, 2.91, 0.53], [8.85, 6.53, 9.39], [5.63, 7.22, 7.79], [8.86, 0.99, 9.64], [5.69, 4.31, 0.89], [2.15, 1.78, 2.41], [4.54, 1.28, 3.53], [5.38, 3.85, 3.92], [8.09, 8.09, 5.84], [7.41, 0.3, 7.24], [5.76, 8.32, 0.34], [1.6, 5.39, 5.5], [0.76, 8.76, 2.7], [3.31, 7.31, 6.72], [6.35, 2.14, 9.2], [5.27, 6.44, 4.94], [4.3, 1.17, 0.62], [6.14, 7.92, 3.11], [1.77, 9.79, 7.57], [6.56, 0.2, 1.99], [0.27, 8.83, 0.01]], "O": [[3.1, 7.63, 4.04], [9.48, 8.73, 7.88], [1.86, 0.69, 9.94], [2.88, 4.12, 1.08]], "Si": [[9.29, 5.05, 0.04], [9.32, 9.97, 0.64], [9.52, 7.44, 0.48], [1.3, 3.93, 4.79], [2.71, 0.76, 1.12], [5.14, 8.47, 8.94], [1.15, 9.7, 5.92], [2.24, 8.99, 3.35], [4.84, 1.33, 9.18], [5.28, 5.48, 8.07], [5.76, 0.24, 6.7], [8.66, 9.49, 6.7], [8.31, 3.44, 4.52], [2.16, 1.06, 8.33], [5.65, 4.8, 5.31], [2.13, 6.91, 5.55], [0.93, 3.28, 9.09], [2.85, 1.5, 4.03], [2.97, 6.92, 8.43], [7.76, 1.53, 8.39], [9.87, 2.12, 6.59], [6.73, 8.68, 1.64], [5.66, 2.2, 4.44], [10.03, 6.17, 8.17], [9.41, 7.01, 5.57], [6.96, 8.55, 4.59], [0.8, 8.73, 8.55], [1.66, 3.35, 1.87], [4.14, 5.1, 0.74], [4.94, 7.57, 6.25], [9.2, 2.24, 0.65], [7.89, 0.74, 2.99], [9.71, 5.35, 2.92], [4.68, 6.98, 3.41], [6.69, 3.73, 9.8], [9.43, 8.38, 3.14], [7.99, 4.45, 7.15], [4.92, 0.55, 2.08]]}}, "density": {"method": "The volume that VASP's r²SCAN+rVV10 gave after the learned potential's quench.", "known_error": "It was 4% from the measured density (root mean square) in 45 oxide glasses and dense films.", "g_per_cm3": 3.03}, "thermal_conductivity": {"method": "Calculated by the harmonic theory of Allen and Feldman, in r²SCAN+rVV10 without spin, by our plane-wave PAW DFT code. That relaxed the cell's atoms again at its volume, to 0.003 eV/Å, and found its force constants by perturbation theory, at 500 eV and Γ. They were interpolated to 4×4×4 wavevectors, with the long-ranged forces of the Born charges. A mode's diffusivity sums its couplings to the others by the heat flux, and we gave that sum's delta function a Gaussian's standard deviation of 1.9 meV, which is four spacings of the lower half of the modes. The modes have Bose–Einstein statistics, and the structure is frozen at every temperature. Anharmonicity, the long free paths of sound waves, any electrons' heat and a film's interfaces are left out.", "known_error": "It usually reads low, and it failed its check on films. For about 55 bulk oxide glasses at room temperature, it gave a median 0.8 of the measured value, and 0.65 to 1.1 for eight in ten. About a quarter of those were measured as diffusivities, which we multiplied by our own heat capacities. For 19 oxide and nitride films the median was 0.8 too, but that range was 0.5 to 1.6, and it predicted the changes between one laboratory's films no better than assuming none. In–Zn and In–Ga–Zn oxides read 0.45 to 0.75, and no oxide of Hf or Zr could be checked. Other temperatures are nearly unchecked, and the cold values can be much lower still, as Si₃N₄'s was at 100 K.", "cautions": ["Some of these results are doubtful; see the notes after them."], "at_300_k_w_per_m_k": 1.47, "along_x_y_and_z_at_300_k_w_per_m_k": [1.35, 1.46, 1.6], "by_temperature_w_per_m_k": {"100 K": 0.513, "150 K": 0.851, "200 K": 1.12, "250 K": 1.32, "300 K": 1.47, "400 K": 1.67, "500 K": 1.8, "600 K": 1.88}, "notes_on_the_results": {"cautions": ["In this cell, halving or doubling the Gaussian changes the value at 100 K by 20%."]}}, "dielectric_response": {"method": "Perturbation theory in r²SCAN+rVV10 by our DFT code, on a shifted 2×2×2 mesh, with the ions' part from the harmonic modes at Γ. One soft mode can dominate that part in a cell.", "known_error": "These weren't themselves checked against measurements. In 356 oxide cells both constants were a median 2% above those of a method in VASP, whose static constant erred by about 25% against measured oxides. That one was 1.6 to 1.8 times too high for five of nine films with much La or Zr, and only 0.4 to 0.6 of the four highest measured constants, those of Nb₂O₅, SrTa₂O₆, LaLuO₃ and a bismuth borate.", "electronic_dielectric_constant": 4.08, "static_dielectric_constant": 8.5, "mean_born_charges_e": {"Al": 2.69, "N": -2.45, "O": -2.24, "Si": 3.31}}, "run_times": ["r²SCAN+rVV10 relaxation, perturbation theory with a field and Allen–Feldman sums in our DFT code (96 atoms): 533 s on 16 vCPUs (AMD EPYC)."]}